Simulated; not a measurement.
{"formula": "CaAs2O6", "space_group": "P-31m", "property": "point defect", "of": {"defect": "interstitial As"}, "method": {"name": "HSE06 supercell at one k-point, with the atoms held where r²SCAN left them after a search in PBEsol, and corrected for its size", "program": "VASP 6.6.1, with our DFT code for the band gap and the permittivities, and pydefect 0.10.1 for the correction", "known_error": "This sort of defect wasn't checked systematically, but donors' levels deeper than 0.1 eV were 0.3 eV from measured ones on average, and anion vacancies' 0.5 eV."}, "notes": ["Charges from +5 to −1 were calculated, in a supercell of 72 atoms whose images lie 9.7 Å apart. There, at one mean-value k-point, away from Γ, VASP relaxed 26 defect structures with PBEsol, and then, with r²SCAN, the best at each charge that the defect held. A relaxation stops, often at its first step in the second functional, once it is predicted to gain under 4 meV more in the first or 8 meV in the second, and that gain is counted. One that runs out of steps may have up to 50 meV left. The size correction (after Kumagai and Oba) uses a static permittivity of 7.0 to 11.1 by axis.", "Each charge's spin was chosen in PBEsol, at a k-point that splits degenerate levels, so a higher one may be the true one. Only its likeliest places were calculated, so a lower one may have been missed. Only the nearest neighbours are listed, so longer bonds may be left out.", "The remaining notes are on the crystal's structure and ground state.", "The gap in r²SCAN is typically 20 to 30% too narrow, by our tests."], "caution": "Some of these results are doubtful; see the notes after them.", "structure": {"cell": {"a": 4.841, "c": 5.098}, "sites": [["Ca", "1a", 0, 0, 0], ["As", "2d", "1/3", "2/3", 0.5], ["O", "6k", 0.3769, 0, 0.2981]], "relaxed_in": "r²SCAN", "starting_structure": "a calculated one from the Materials Project"}, "values": {"host_band_gap_eV": 5.71, "stable_charges": [5, 3, 1, 0, -1], "transition_levels": [{"charges": "+5/+3", "above_valence_band_eV": 1.96, "below_conduction_band_eV": 3.75}, {"charges": "+3/+1", "above_valence_band_eV": 2.66, "below_conduction_band_eV": 3.05}, {"charges": "+1/0", "above_valence_band_eV": 4.79, "below_conduction_band_eV": 0.92}, {"charges": "0/-1", "above_valence_band_eV": 5.06, "below_conduction_band_eV": 0.65}]}, "ground_state": {"method": "r²SCAN", "program": "our DFT code", "energy_above_hull_meV_per_atom": 0, "magnetic_order": "none"}, "notes_on_the_results": {"notes": ["VASP then ran HSE06 on seven of the defect's structures and on the perfect cell, with the atoms held. Those are the states that were stable in r²SCAN or might become so, and the hybrid hasn't tested any other charge. The valence-band top is the perfect cell's highest level, moved by r²SCAN's step from its k-point to the true top, and the gap of 5.7 eV is HSE06's by our DFT code.", "As the Fermi level rises through the gap, the defect's charge goes from +5 to +3, then +1, then 0, then −1. (+5/+3) lies 1.96 eV above the valence-band top and 3.75 eV below the conduction-band bottom. It takes more than one electron at once (negative U), and there the charge +4 lies 0.86 eV higher. (+3/+1) lies 2.66 eV above the valence-band top and 3.05 eV below the conduction-band bottom. It takes more than one electron at once (negative U), and there the charge +2 lies 0.58 eV higher. (+1/0) lies 4.79 eV above the valence-band top and 0.92 eV below the conduction-band bottom. (0/−1) lies 5.06 eV above the valence-band top and 0.65 eV below the conduction-band bottom.", "Counting from the valence-band top, the study from r²SCAN's energies, in the same gap, has (+5/+3) at 1.85 eV; (+3/+1) at 2.64 eV; (+1/0) at 4.61 eV; (0/−1) at 5.15 eV.", "At a charge of +3, it has 6 O at 2.11 to 2.17 Å. At a charge of +1, it has 3 O at 1.94 Å and 1 As at 2.31 Å. At a charge of +5, it has 6 O at 1.85 to 1.87 Å. At a charge of 0, with one unpaired electron and 72% of the atoms' spin on one As and three O, it has 3 O at 1.77 to 2.01 Å, and one O atom has moved 0.9 Å away from it. At a charge of −1, it has 1 O at 1.68 Å, and one O atom has moved 1.4 Å away from it.", "At a charge of +5 the correction for the cell's size is 4.5 eV. It takes the charge as a point, and hasn't been tested here at so high a charge, so what rests on that state is less sure than usual.", "In the study in r²SCAN, the last electron at a charge of −1 is bound hardly more deeply, if at all, than one that traps itself in the perfect crystal, which gains 0.44 eV with its self-interaction avoided. So it may belong or pass to the host, and that charge may not be stable. HSE06 often makes so wide a gap too narrow, by a few tenths of an eV or, in the widest, by over 2 eV, so levels may lie further from one edge or both than is given, and one just inside the true gap may be missed."]}, "run_times": {"this_property": ["Our DFT code, r²SCAN single point (9 atoms, 5×5×5 k-mesh): 6 s on 4 vCPUs (AMD EPYC).", "Our DFT code, HSE06 single point with band energies (9 atoms, 4×4×4 k-mesh, bands at 4 k-points): 21 s on 16 vCPUs (AMD EPYC).", "Our DFT code, r²SCAN single point with band energies (9 atoms, 6×6×6 k-mesh, bands at 4 k-points): 7 s on 4 vCPUs (AMD EPYC).", "Our DFT code, r²SCAN DFPT Γ-point phonons, permittivity and Born charges with their ground state (9 atoms, 5×5×5 k-mesh, further k-points of its own for the field's response): 11 s on 16 vCPUs (AMD EPYC).", "pydefect, finite-size charge corrections, 36 runs: 2 to 3 s each on 4 vCPUs, summing to 78 s.", "Its runs, timed or not, include those on the perfect crystal, and the semilocal search for the defect's structures."]}}